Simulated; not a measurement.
{"formula": "Ni5Ir4Si4", "space_group": "I4/m", "property": "orbital make-up of the electronic states", "method": {"name": "r²SCAN, with Löwdin's projections of the states", "program": "our DFT code", "known_error": "In our tests on 61 crystals, our DFT code and VASP agreed within 0.05 eV on a centre and 1 point on a share nine times in ten, but another choice of orbitals often changes a share by 10 to 60% of itself, and typically moves a centre by 0.1 eV, or by 0.3 for an early metal's d and 0.7 for a metal's p."}, "notes": ["Our DFT code projects the states on free atoms' orbitals, made orthogonal by Löwdin's method, and our own script averages over energy, so counts and shares are approximate.", "A shell's centre is the mean energy of the middle 80% of its filled states, over all its element's atoms, and its marks are the means around their 10% and 90% points. Its count includes its share of the bonds, so a formally empty shell has one too.", "Energies are from the Fermi level, and states are counted down to −12 eV, or −17 for Si 3p. A shell may have gaps between its marks, so its centre is a mean and needn't be a level. Weight in a distant band can pull a mark far out, and the centre too.", "Densities of states are of both spins, and are converged to about 5%, except beside narrow peaks and in dips. Those at the Fermi level are averaged over about 0.1 eV, so beside a steep edge they take in its tail.", "The rest of the states lies in shells that aren't named, such as most elements' outer s, or in no orbital, as between the atoms. Most metals' empty p shells aren't projected on, so their neighbours' counts and shares take in part of that weight.", "These states are calculated without spin–orbit coupling, which would split Ir 5d."], "structure": {"cell": {"a": 8.965, "c": 3.87}, "sites": [["Ni", "2a", 0, 0, 0], ["Ni", "8h", 0.327, 0.4114, 0], ["Ir", "8h", 0.113, 0.6225, 0], ["Si", "8h", 0.1225, 0.2298, 0]], "relaxed_in": "r²SCAN", "starting_structure": "a calculated one from the Alexandria database"}, "values": {"filled_shells": {"Ni 3d": {"electrons_per_atom": 8.9, "centre_eV": -2.2, "lower_mark_eV": -4.4, "upper_mark_eV": -0.7}, "Ir 5d": {"electrons_per_atom": 8.1, "centre_eV": -3.6, "lower_mark_eV": -6.7, "upper_mark_eV": -0.9}, "Si 3p": {"electrons_per_atom": 2.9, "centre_eV": -5.48, "lower_mark_eV": -8.5, "upper_mark_eV": -2.1}}, "states_at_the_fermi_level_per_eV_per_atom": 0.58, "mean_states_per_eV_per_atom_in_ranges_from_the_fermi_level": {"−1.5 to 0 eV": 1.03, "−0.3 to 0 eV": 0.66, "0 to 0.3 eV": 0.53, "0 to 1.5 eV": 0.39}, "shares_at_the_fermi_level_percent": {"Ni 3d": 45, "Ir 5d": 35, "Si 3p": 12, "the rest": 9}, "states_at_the_fermi_level_per_eV_per_atom_of_its_element": {"Ni 3d": 0.68, "Ir 5d": 0.66, "Si 3p": 0.22}}, "ground_state": {"method": "r²SCAN", "program": "our DFT code", "energy_above_hull_meV_per_atom": 95, "magnetic_order": "none"}, "notes_on_the_results": {"notes": ["Within 1.5 eV of the Fermi level the density of states, per eV and atom and averaged over about 0.1 eV, is highest (2.04) at the lower end of that range. Within 1.5 eV of the Fermi level it is lowest (0.22) at +0.95 eV."]}, "run_times": {"this_property": ["Our DFT code, r²SCAN single point with density of states (13 atoms, 10×10×10 k-mesh, 19×19×19 k-mesh for the density of states): 2.6 min on 16 vCPUs (Intel Xeon)."]}}